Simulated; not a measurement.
{"fragment": "SiBrCl3", "formula": "SiBrCl3", "face": "TaSi₂(10-12)", "about": "Part of a network of reactions for the thermal atomic layer deposition of TaSi2 on itself. The slab was cut from the crystal at rev-vdW-DF2's lattice (a = 4.800, c = 6.586 Å), and is 7.6 Å thick, with its lowest 52% of atoms held and Si outermost. In rev-vdW-DF2 it had the lowest surface energy of 24 endings of 6 low-index faces that aren't polar, each in its smallest cell, at chemical potentials midway between those of the film's equilibria with its two neighbouring solids. In rev-vdW-DF2's tests of this slab with Cl, CO and an adatom, a finer k-mesh than the energies' moved an energy of adsorption by up to 0.009 eV (0.6%), a wider cell (where the site was the same) by 0.01 eV (0.7%), and more held layers by 0.06 eV (3.8%), where the percentages are of those energies' mean size.", "method": "Plane-wave PAW DFT. rev-vdW-DF2 made the structures and vibrations, from starts that learned potentials proposed, and r²SCAN+rVV10, optB88-vdW and RPBE are single points on those structures. optB88-vdW is close kin to rev-vdW-DF2, so their agreement shows little, and RPBE has no dispersion, so it binds large fragments too weakly. A star marks what is adsorbed. Each fragment is alone in its cell on a clean face, where a film that grows is crowded and rough. Energies are electronic, with no zero-point energy unless they say so. The slab is Ta27Si60, with its lowest 45 atoms held, in a cell of 1.53 nm² by 27.5 Å, with a dipole correction. Its k-mesh is 2×2 shifted for structures and 3×3 shifted for energies, which are extrapolated from a Gaussian smearing of 0.2 eV. Each energy had a search for lower electronic states. rev-vdW-DF2's also tested for a magnet, and the other methods have spin only where it found one. Free molecules and solids were relaxed in rev-vdW-DF2 too, in cells and meshes of their own, and each method has one cutoff for them and the slab. Atoms count as bonded within 1.22 times the sum of their covalent radii plus 0.1 Å, and hollows of different stacking aren't told apart. Wavenumbers are with the slab held still, so by the reduced mass the stretch of a bond to one of its atoms is too low, by up to about half where that atom is much the lighter.", "search": "The learned potential PET-MAD relaxed 112 starts, which were made by bringing the free molecule down onto the face, so a form that lies behind a barrier isn't among them. It then tried 96 changes to the lowest. Another learned potential relaxed 144 more starts. DFT relaxed 5 of the proposed structures.", "known_errors": ["Against 9 binding energies of H, O and small molecules on Ru, Rh and Ir, derived from measurements, the mean absolute error was 0.33 eV (29% of the mean size) in rev-vdW-DF2, 0.49 (43%) in r²SCAN+rVV10, 0.33 (29%) in optB88-vdW and 0.29 (25%) in RPBE. In rev-vdW-DF2, all of them were too strong. RPBE's error is mostly that of NH₃ and two alkanes, which it binds too weakly or not at all. In rev-vdW-DF2, 7 differences between them of over 0.2 eV (0.61 on average) were 25% off, and 100% had the right sign. So rev-vdW-DF2 missed our pass mark (0.2 eV and 25%, with differences under 50% off and 85% right in sign). Trends between faces are barely tested. No measured case had a halogen, a precursor or a large ligand, or was on Mo or a compound.", "A random 75 early fragments were searched again, about three times as hard and from another seed. In rev-vdW-DF2 that found a state over 0.1 eV lower (3% of a mean formation energy) in 6 of them, by at most 0.8 eV. The larger ones among them had had about 50 to 65 starts on PET-MAD, where later ones have 112."], "adsorption_energy_eV": {"reaction": "SiBrCl3(g) → SiBrCl3*", "rev-vdW-DF2": -0.45, "r²SCAN+rVV10": -0.46, "optB88-vdW": -0.56, "RPBE": 0.24, "range": "0.80 eV, 187% of their mean size (0.11 eV without RPBE)", "signs": "differ, but only by RPBE's"}, "formation_energy_eV": {"reaction": "3 HCl(g) + SiH4(g) + HBr(g) → SiBrCl3* + 4 H2(g)", "rev-vdW-DF2": -3.55, "r²SCAN+rVV10": -3.72, "optB88-vdW": -3.77, "RPBE": -2.48, "range": "1.29 eV, 38% of their mean size (0.22 eV without RPBE)", "signs": "agree"}, "desorption": {"about": "Whole, by detailed balance with an ideal gas, assuming that every collision sticks with no barrier, on 15 sites a nm². It may react sooner. The adsorbate's atoms vibrate harmonically on a rigid slab, with imaginary modes and those under 50 cm⁻¹ raised to that, which understates the entropy of what is loosely bound.", "°C": [200, 300, 400], "rev-vdW-DF2_zero_point_change_on_adsorbing_eV": 0.02, "free_energy_of_adsorption_at_10_Pa_eV": {"rev-vdW-DF2": [0.82, 1.06, 1.31], "r²SCAN+rVV10": [0.81, 1.05, 1.3], "optB88-vdW": [0.7, 0.95, 1.19]}, "log10_rate_constant_per_s": {"rev-vdW-DF2": [12.4, 13.1, 13.5], "r²SCAN+rVV10": [12.3, 13.0, 13.4], "optB88-vdW": [11.2, 12.1, 12.6], "range": [1.2, 1.0, 0.9]}, "unbound_at_this_structure_or_too_weakly_bound_for_a_rate_in": ["RPBE"]}, "in_rev-vdW-DF2": {"bonded": "no bond to the slab", "bonds_to_the_slab_Å": "none, and the nearest contact is 3.68 Å", "own_bonds_Å": {"Cl1–Si2": 2.04, "Si2–Cl3": 2.04, "Si2–Cl4": 2.04, "Si2–Br5": 2.21}, "bader_charge_e": -0.04, "bader_charges_e": {"Cl1": -0.73, "Si2": 2.78, "Cl3": -0.71, "Cl4": -0.73, "Br5": -0.64}, "work_function_eV": {"clean": 4.94, "with_it": 4.84}, "largest_move_of_a_slab_atom_Å": 0.02, "wavenumbers_cm-1": "7 11 18 28 30 33 122 123 176 191 191 343 513 575 589", "poses_and_their_eV_above_it_on_the_structures_mesh": [["no bond to the slab", 0.0], ["no bond to the slab", 0.02]], "structure_Å": "Cl1 0.00 0.00 2.75; Si2 0.00 1.84 3.63; Cl3 0.01 1.64 5.65; Cl4 -1.66 2.86 3.04; Br5 1.80 2.95 2.99"}, "run_times": ["a search for a fragment's poses with the learned potential PET-MAD (92 atoms): 589 s on 16 vCPUs (AMD EPYC).", "relaxations with a learned potential, and not DFT (92 atoms): 20 s on one shared H100.", "rev-vdW-DF2 relaxation of a slab, 6 runs (87 to 92 atoms): 36 to 527 s each on 16 vCPUs (AMD EPYC, Intel Xeon).", "rev-vdW-DF2 single point on a slab, with a search for lower electronic states, 3 runs (87 to 92 atoms): 43 to 578 s each on 16 vCPUs (AMD EPYC).", "r²SCAN+rVV10 single point on a slab, with a search for lower electronic states, 2 runs (87 to 92 atoms): 309 to 366 s each on 16 vCPUs (AMD EPYC).", "optB88-vdW single point on a slab, with a search for lower electronic states, 2 runs (87 to 92 atoms): 94 to 106 s each on 16 vCPUs (AMD EPYC).", "RPBE single point on a slab, with a search for lower electronic states, 2 runs (87 to 92 atoms): 67 to 121 s each on 16 vCPUs (AMD EPYC).", "rev-vdW-DF2 force constants of an adsorbate by finite differences in the DFT code (92 atoms): 790 s on 16 vCPUs (AMD EPYC)."]}